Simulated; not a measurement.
{"formula": "Mn2Ti3Sb(PO4)6", "space_group": "R3", "property": "magnetic ground state among collinear orders", "method": {"name": "r²SCAN+U (U = 1.7 eV on Mn and 1.4 eV on Ti)", "program": "dft", "known_error": "On oxides and halides with a U in our tests, it told rightly whether a magnet has a net moment or is an antiferromagnet in 158 of 184, missed measured ordered moments by 0.3 μB on average, and gave an order to 10 of 11 that really have none. Its competing phases and elements may have used any of our builds. Put on one zero, their energies agreed within 0.13 meV per atom in nine of ten, but about one magnetic run in fifty ended in another state."}, "notes": ["The moments are spins alone, and a site's is that within a sphere whose radius is about 0.4 of its atom's shortest bond.", "A label such as Mn1 counts that element's sites, in the structure's order.", "The values with spin–orbit coupling rest on a further run, with no atom moved and the spins started along c. All the others leave it out.", "In our tests on oxides, the gap in r²SCAN with a U missed measured ones by 0.5 eV on average, and was about as often too wide as too narrow."], "caution": "Some of these results are doubtful; see the notes after them.", "values": {"magnetic_order": "ferrimagnetic", "kind_of_order_is_decided_in_this_method": false, "net_moment_μB_per_formula_unit": 1.0, "magnetisation_T": 0.026, "site_moments_μB": {"Mn1": -4.29, "Mn2": 4.4, "Ti1": 0.71}, "with_spin_orbit": {"sizes_of_spin_moments_μB": {"Mn": {"from": 4.29, "to": 4.4}, "Ti": {"from": 0.0, "to": 0.71}}, "net_spin_moment_μB_per_formula_unit": 1.0}, "without_it_on_the_same_k_points": {"sizes_of_spin_moments_μB": {"Mn": {"from": 4.29, "to": 4.4}, "Ti": {"from": 0.0, "to": 0.71}}, "net_spin_moment_μB_per_formula_unit": 1.0}, "list_of_orders": [{"order": "spins opposed in all of the Mn1–Ti1 pairs at 2.99 Å, none of the Mn2–Ti1 pairs at 5.06 Å and none of the Mn1–Mn2 pairs at 6.08 Å", "energy_meV_per_magnetic_atom": -9.3}, {"order": "spins opposed in all of the Mn1–Ti1 pairs at 2.99 Å, all of the Mn2–Ti1 pairs at 5.06 Å and all of the Mn1–Mn2 pairs at 6.08 Å", "energy_meV_per_magnetic_atom": -9.2}, {"order": "spins opposed in all of the Mn1–Ti1 pairs at 2.99 Å, 2/3 of the Mn2–Ti1 pairs at 5.06 Å and 1/3 of the Mn1–Mn2 pairs at 6.08 Å", "energy_meV_per_magnetic_atom": -9.2}, {"order": "the ground state's order (spins opposed in all of the Mn1–Ti1 pairs at 2.99 Å, none of the Mn2–Ti1 pairs at 5.06 Å and all of the Mn1–Mn2 pairs at 6.08 Å)", "energy_meV_per_magnetic_atom": -9.0}, {"order": "parallel spins", "energy_meV_per_magnetic_atom": 0}]}, "structure": {"cell": {"a": 8.733, "c": 20.617}, "sites": [["Mn", "3a", 0, 0, 0.0018], ["Mn", "3a", 0, 0, 0.503], ["Ti", "3a", 0, 0, 0.1448], ["Ti", "3a", 0, 0, 0.3512], ["Ti", "3a", 0, 0, 0.6561], ["Sb", "3a", 0, 0, 0.849], ["P", "9b", -0.0055, 0.3094, 0.756], ["P", "9b", 0.0061, 0.7043, 0.2499], ["O", "9b", -0.0181, 0.1737, 0.7042], ["O", "9b", -0.0097, 0.1616, 0.4167], ["O", "9b", 0.0198, 0.8312, 0.925], ["O", "9b", 0.0123, 0.8183, 0.3076], ["O", "9b", 0.09, 0.4058, 0.4911], ["O", "9b", 0.118, 0.6543, 0.8537], ["O", "9b", 0.1679, 0.4814, 0.7424], ["O", "9b", 0.1681, 0.6768, 0.2529]], "relaxed_in": "r²SCAN+U (U = 1.7 eV on Mn and 1.4 eV on Ti)", "starting_structure": "a calculated one from the Materials Project"}, "ground_state": {"method": "r²SCAN+U", "program": "dft", "energy_above_hull_meV_per_atom": 46}, "notes_on_the_results": {"notes": ["By their coarse meshes of k-points, the list's energies can be several meV off.", "The crystal's relaxation moved far from the starting structure.", "The magnetic order is undecided, since the lowest states are too close to rank with confidence. One of them has opposed spins and no net moment, and the values are for another. Spins are opposed in all of the Mn1–Ti1 pairs at 2.95 Å.", "No state is clearly lower than this one, of those found from 16 collinear starts. The list's distances and energies, per magnetic atom, are from rougher runs with fewer k-points, on the structure relaxed from parallel spins. With the two compared states relaxed and with the full k-points, this state lies 10.5 meV per magnetic atom below parallel spins. The list leaves out further states, from −9.1 up. The atoms that count as magnetic here are all of the Mn and 1/3 of the Ti.", "The electrons with a U may settle in several states, and this is the lowest that a search found in this cell."]}}